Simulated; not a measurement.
{"formula": "Mn2GaB2", "space_group": "Cmmm", "property": "electric field gradients and quadrupole couplings", "method": {"name": "r²SCAN", "program": "dft", "known_error": "In our tests on 74 crystals, none a known magnet or with a U, 83 quadrupole couplings lay typically 10% from the measured ones, but small ones can be far off, and in four salts with nearly degenerate d orbitals Fe's Mössbauer splittings were mostly 1.6 to 3 times too large."}, "notes": ["The gradients are for atoms at rest. Vzz is the tensor's principal value of largest size. A coupling is the size of eQVzz/h, for the isotope's tabulated quadrupole moment Q (Stone, IAEA, INDC(NDS)-0833, 2021).", "The gradients are those of the magnetic state, whose order, uneven filling of the orbitals or slight distortion can give a site a gradient or an asymmetry that the structure's symmetry forbids. Where it makes a site's atoms differ, the largest is given. An NQR line leaves out the hyperfine field of that order, which would split it.", "The remaining notes are on the crystal's structure and ground state.", "r²SCAN can give a metal moments that are too large, or that the real one lacks, and can choose the wrong order."], "caution": "Some of these results are doubtful; see the notes after them.", "values": {"sites": {"Mn": {"Vzz_1e21_V_per_m2": 2.6, "asymmetry": 0.25, "isotope": "55Mn", "quadrupole_coupling_size_MHz": 20.7, "highest_NQR_line_MHz": 6.15}, "Ga": {"Vzz_1e21_V_per_m2": -3.26, "asymmetry": 0.01, "Vzz_axis": "along b (towards a neighbouring B)", "isotope": "69Ga", "quadrupole_coupling_size_MHz": 13.5, "highest_NQR_line_MHz": 6.73}, "B": {"Vzz_1e21_V_per_m2": -0.73, "asymmetry": 0.26, "isotope": "11B", "quadrupole_coupling_size_MHz": 0.713, "highest_NQR_line_MHz": 0.361}}}, "structure": {"cell": {"a": 2.983, "b": 10.921, "c": 3.054}, "sites": [["Mn", "4i", 0, 0.1422, 0], ["Ga", "2c", 0.5, 0, 0.5], ["B", "4j", 0, 0.2906, 0.5]], "relaxed_in": "r²SCAN", "starting_structure": "a calculated one from the Open Quantum Materials Database"}, "ground_state": {"method": "r²SCAN", "program": "dft", "energy_above_hull_meV_per_atom": 89, "magnetic_order": "antiferromagnetic"}, "notes_on_the_results": {"notes": ["By Löwdin's projections, Ga's p orbital along the axis of Vzz holds 0.75 electrons, and the two across it 0.84 each on average. These counts move charge from anions to cations, so they compare only between sites with like neighbours, and to about 0.03 electron. In our tests an imbalance of under 0.2 electron followed the gradient poorly.", "At Mn and B, a coarser mesh of k-points may change the gradient by up to a quarter, or by 0.04 × 10²¹ V/m² where it is small."]}, "run_times": {"this_property": ["r²SCAN single point with electric field gradients, 2 runs (10 atoms, spin-polarised): 63 s (2,058 k-points) and 97 s (3,888 k-points) on 16 vCPUs (AMD EPYC).", "r²SCAN single point (10 atoms, 864 k-points, spin-polarised): 37 s on 16 vCPUs (AMD EPYC).", "Together these used 53 vCPU-minutes."]}}